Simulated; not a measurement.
{"formula": "Sr3Cr2MoO9", "space_group": "P-3m1", "property": "magnetocrystalline anisotropy and orbital moments", "method": {"name": "r²SCAN with spin–orbit coupling, in the projected form, by second variation", "program": "dft", "known_error": "On insulators with first-row d³ or high-spin d⁵ ions in our tests, it missed the measured anisotropy by up to 0.35 meV per magnetic atom. On eight of those in the DFT code, second variation missed by up to 0.13 meV, which was half of that crystal's measured value, and gave the wrong sign for one with a tiny anisotropy. r²SCAN has no unique form for spins that can tilt. On 60 random magnets with small cells, in the DFT code but with older PAW data and coarser k-meshes, the spin–orbit part in its multicollinear form, which we trust less, differed from the projected form's by a median of 21%, and had the other sign for 6. In the projected form, second variation came within 10% of self-consistent runs for 56 of the 58 of those that had both."}, "notes": ["In the calculated order, spins are opposed in all of the Cr–Cr pairs at 3.85 Å and in none at 5.51 Å. The real crystal's pattern can be another.", "Spin–orbit coupling is added to the collinear state by second variation. In r²SCAN the spin moments within atomic spheres are Cr ±2.21 μB. This calculation leaves out the U, so its moments and gap differ from the ground state's. Without spin–orbit coupling, and on a rough k-mesh, the gap is about 1.2 eV.", "The anisotropy is for 0 K, and includes the dipolar energy. We haven't tested the orbital moments against measurements.", "The remaining notes are on the crystal's structure and ground state.", "In our tests on oxides, the gap in r²SCAN with a U missed measured ones by 0.5 eV on average, and was about as often too wide as too narrow.", "r²SCAN+U can choose the wrong magnetic order, or give one to a crystal that really has none."], "caution": "Some of these results are doubtful; see the notes after them.", "values": {"anisotropy_constant_MJ_per_m3": 0.033, "anisotropy_energy_meV_per_magnetic_atom": 0.018, "easy_axis": "c", "direction_is_clear_of_the_known_error": false, "orbital_moments_μB": {"spins along c": {"Cr": -0.024}, "spins along a": {"Cr": -0.024}}}, "structure": {"cell": {"a": 5.507, "c": 6.773}, "sites": [["Sr", "1a", 0, 0, 0], ["Sr", "2d", "1/3", "2/3", 0.3117], ["Cr", "2d", "1/3", "2/3", 0.8397], ["Mo", "1b", 0, 0, 0.5], ["O", "3e", 0.5, 0, 0], ["O", "6i", 0.1638, 0.8362, 0.6627]], "relaxed_in": "r²SCAN+U (U = 1 eV on Cr and 2.7 eV on Mo)", "starting_structure": "a calculated one from the Alexandria database"}, "ground_state": {"method": "r²SCAN+U", "program": "dft", "energy_above_hull_meV_per_atom": 0, "magnetic_order": "antiferromagnetic"}, "notes_on_the_results": {"notes": ["The easy axis comes out as c. Spins at right angles to it, along a, cost 0.0183 meV per magnetic atom more, so K = 0.0329 MJ/m³, to within about 0.0037 from the k-points and their smearing. K is less than semilocal functionals usually miss by in an insulator, so which direction is easier isn't settled.", "In meV per magnetic atom, the energy along a less that along c is made of +0.0249 from spin–orbit coupling in second variation and −0.0067 from the dipolar fields between the atoms (without a sample's shape). Half the change in each element's spin–orbit energy is Sr +0.0018, Cr +0.0134, Mo +0.0097, O +0.0004. That splits what two elements cause together equally between them, and would add up to the first part if second order were exact.", "Orbital moments are means over a site's atoms, projected on orthogonalised (Löwdin) atomic orbitals, in second variation, and positive where parallel to the atom's spin.", "The dipolar part is summed over the spin density of the run without spin–orbit coupling. It leaves out each atom's field on itself, taking an atom to be all the points that lie nearest to it. With touching spheres as the atoms, it would be −0.0064 meV per magnetic atom, in place of −0.0067.", "In its projected form, r²SCAN sees the spin density only along the direction that is being tested, so a tilt of the spins away from that direction has no exchange field.", "The finest k-mesh has 512 points, with a smearing of 0.05 eV. The directions are compared by their free energies at that smearing. The PAW data and the cutoff, of 594 eV, are the defaults of the DFT code."]}, "run_times": {"this_property": ["r²SCAN single point (15 atoms, 4×4×4 k-mesh, spin-polarised): 34 s on 4 vCPUs (Intel Xeon).", "NumPy and SciPy, dipolar sum over the spin density: 15 s on 4 vCPUs (Intel Xeon).", "r²SCAN single point with force-theorem magnetic anisotropy, continued from the converged state (15 atoms, 4×4×4 k-mesh, 8×8×8 k-mesh for the non-self-consistent bands, spin-polarised): 3.6 min on 4 vCPUs (Intel Xeon).", "Together these used 18 vCPU-minutes."]}}